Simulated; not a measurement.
{"material": "amorphous SiO₂/largely crystalline HfO₂ with an oxide layer of 75% Ce and 25% Lu", "family": "dipole layers between amorphous silica and largely crystalline hafnia", "design": {"dopant": "Lu", "codopant": "Ce", "share": 75}, "added_cations_1e14_per_cm2": {"Ce": 5.44, "Lu": 1.81}, "method": "Learned potentials made this structure. NEP89 quenched the two films, and PET-MAD relaxed them, and then, with every mass set to 25 u, melted the middle of the stack at 5000 K, held it at 3200 K for 4.5 ps, cooled it to 1400 K in 9 ps and then to 100 K, and relaxed it. r²SCAN at 500 eV (PAW, Γ point, dipole correction) then relaxed it for up to 12 steps, towards 0.12 eV/Å. Atoms tagged 0 stayed where the potentials put them, and those tagged 2 moved as one body. The undoped stacks' and crystalline oxides' values were calculated beforehand in the DFT code, with the same PAW files. A threshold shift is the vacuum step of a blank, which is the same stack with a layer of HfO₂, less this stack's.", "check_against_measurements": "This method missed its check: for six elements, differences between mean shifts were 0.32 V off, where 0.25 was allowed and predicting no change gives 0.44. That supports a large change's direction, and not its size. The other quantities are unchecked. No measured shift was compared for Ce. No measured shift was compared for Lu.", "limits": "There is no silicon channel, gate metal or fixed charge, and the layer was put at the interface by hand. The potentials have no explicit long-range electrostatics. PET-MAD's energies favour large dipoles more than r²SCAN's do, so it probably exaggerates differences between layers. The slab's free faces can set its gap. The melt's height is fixed by an assumed volume for each oxide, which the added thickness mostly repeats.", "note": "This is one small glass. Its step scatters from glass to glass by 0.6 to 1.2 V, depending on the layer, so only the mean of many is a prediction. A state's shares are as the DFT code divides it among the atoms, and another division would give other shares.", "zero_of_the_shifts": "The blank only adds HfO₂ to HfO₂, which should shift nothing, yet its vacuum step lies 0.26 ± 0.05 V from that of the stack with no layer, for an unknown cause. So the zero of these shifts is unsure by about that much, and those from the blank were mostly more negative than the measured ones.", "threshold_shift_of_all_cells_V": {"mean": -0.427, "standard_error": 0.062, "cells": 127, "mean_from_the_stack_with_no_layer": -0.159}, "r2SCAN": {"vacuum_step_hafnia_less_silica_eV": 0.002, "slab_gap_eV": 1.083, "highest_filled_state_shares": {"O": 0.95, "Si": 0.0, "Hf": 0.05, "Ce": 0.0, "Lu": 0.0}, "lowest_empty_state_shares": {"O": 0.03, "Si": 0.0, "Hf": 0.0, "Ce": 0.96, "Lu": 0.0}, "threshold_shift_V": -1.495, "largest_force_left_eV_per_angstrom": 0.58, "dopants": {"Ce": {"effective_coordination_number": 4.99, "oxygen_bond_angstrom": 2.228, "share_of_its_oxygens_on_Si": 0.24, "share_of_its_oxygens_on_Hf": 0.79}, "Lu": {"effective_coordination_number": 4.65, "oxygen_bond_angstrom": 2.149, "share_of_its_oxygens_on_Si": 0.7, "share_of_its_oxygens_on_Hf": 0.2}}, "Si_O_Si_bridges": 41, "oxygens_on_one_Si": 14, "O_O_bonds": 0}, "HSE06_on_that_structure": {"vacuum_step_hafnia_less_silica_eV": -0.013, "slab_gap_eV": 2.73}, "structure_from_the_learned_potentials": {"cell_angstrom": [10.5, 10.5, 30.0], "elements": "O Si Si O O Si Si O O Si O O Si O O O O O Si O O O O O O O O O Si O O Si O O O Si Si O O O Si O O O Si O O Si O O Si Si Si O Si O O O O Si O O Si Si Si O Si Si O O O O Hf Hf O Hf Hf O O O Hf Hf O O O O O O O O O O Hf O O O Hf Hf Hf O O O O O O Hf O Hf O O O O O O O O O Hf Hf Hf O O O Hf O O O Hf O O Hf Hf Hf O O Hf O O Hf O O Hf O Hf Ce Ce O O O O O Lu O O O O O Ce Lu Ce Ce O O O O O Ce", "tags": "10001011111010010011000010101010111011110000100001011100011010100010011012111211221212221212222112122111222112121122222121111112121121222211112211111111111111111111111", "positions_angstrom": [[9.074, 1.502, 12.213], [2.773, 7.508, 6.379], [5.548, 6.995, 7.183], [3.584, 1.217, 8.124], [2.993, 2.43, 10.336], [3.217, 6.475, 8.89], [0.043, 5.158, 10.904], [4.139, 3.975, 13.21], [4.535, 0.167, 10.489], [5.99, 0.259, 11.296], [8.542, 2.24, 9.678], [2.497, 7.604, 7.979], [1.699, 2.738, 11.222], [8.548, 8.969, 6.221], [0.393, 4.509, 6.958], [2.201, 8.08, 12.645], [6.854, 7.806, 7.695], [10.115, 5.268, 9.321], [4.105, 1.503, 9.666], [6.317, 9.345, 12.049], [9.142, 8.653, 8.792], [6.147, 5.694, 6.422], [2.276, 0.732, 5.992], [8.913, 0.657, 7.759], [1.379, 4.334, 11.277], [10.33, 0.14, 5.614], [0.469, 2.225, 10.316], [8.212, 4.478, 7.665], [9.701, 3.813, 15.864], [4.796, 1.503, 5.842], [9.251, 4.58, 11.752], [2.027, 4.667, 6.912], [2.853, 6.778, 10.42], [10.286, 5.279, 16.166], [5.466, 2.362, 10.045], [0.05, 9.358, 9.212], [5.736, 3.946, 9.871], [6.152, 1.343, 12.488], [7.174, 0.158, 10.057], [5.89, 2.756, 14.776], [6.69, 4.342, 7.122], [7.545, 0.778, 5.498], [4.416, 7.71, 6.227], [2.776, 3.269, 6.502], [9.601, 1.52, 10.728], [5.593, 3.934, 8.265], [2.401, 5.958, 5.944], [9.656, 5.201, 7.774], [9.346, 6.672, 7.163], [7.864, 6.604, 17.327], [8.824, 0.057, 6.226], [5.085, 5.068, 12.474], [1.682, 7.565, 11.252], [1.074, 8.638, 10.186], [1.202, 10.078, 6.319], [2.55, 5.073, 8.4], [4.798, 6.534, 8.544], [0.332, 6.646, 11.457], [4.805, 4.826, 10.867], [6.364, 1.635, 6.255], [7.22, 4.497, 10.136], [6.475, 1.238, 7.837], [7.767, 5.203, 11.478], [3.366, 1.736, 6.609], [7.773, 1.135, 8.821], [0.888, 9.844, 7.91], [4.366, 3.281, 14.644], [8.456, 7.984, 7.487], [6.737, 3.186, 6.01], [4.877, 6.476, 13.139], [9.879, 10.445, 10.263], [1.851, 8.677, 5.726], [6.079, 0.59, 19.052], [4.56, 2.159, 24.076], [8.905, 8.855, 13.56], [8.154, 3.481, 20.277], [3.007, 6.256, 17.862], [2.808, 1.011, 24.5], [0.605, 10.248, 14.706], [2.702, 7.278, 16.078], [2.806, 10.077, 22.973], [6.312, 10.075, 22.971], [8.147, 3.96, 15.366], [4.559, 3.412, 22.494], [2.79, 4.511, 20.9], [6.311, 8.702, 24.441], [9.809, 8.701, 24.452], [8.07, 8.664, 22.49], [6.206, 9.92, 20.859], [2.807, 6.263, 24.501], [4.072, 9.609, 14.886], [4.559, 0.688, 22.685], [9.807, 4.821, 22.977], [8.059, 5.94, 22.681], [6.31, 1.01, 24.499], [1.856, 2.554, 18.916], [8.111, 8.711, 20.308], [4.559, 7.41, 24.073], [6.45, 8.058, 17.7], [1.051, 8.664, 22.49], [8.061, 3.414, 22.492], [9.782, 9.82, 20.845], [1.284, 7.678, 18.082], [6.34, 4.494, 20.869], [1.058, 0.691, 22.684], [2.806, 4.823, 22.979], [4.558, 5.937, 22.686], [0.959, 3.986, 20.109], [4.106, 4.46, 18.509], [6.31, 3.452, 24.447], [1.188, 5.271, 18.576], [8.061, 0.691, 22.681], [9.511, 7.529, 19.478], [9.737, 4.79, 20.847], [1.058, 3.412, 22.497], [2.805, 8.703, 24.441], [6.309, 6.262, 24.5], [8.061, 2.158, 24.075], [6.309, 4.824, 22.976], [4.574, 3.748, 20.35], [4.56, 8.662, 22.49], [3.334, 7.171, 19.59], [10.013, 8.117, 16.261], [8.869, 9.701, 15.451], [9.782, 0.124, 16.976], [7.338, 1.759, 19.956], [7.824, 0.825, 14.81], [8.06, 7.41, 24.072], [9.971, 2.483, 19.848], [9.805, 3.45, 24.451], [1.351, 1.567, 14.519], [0.16, 1.461, 18.2], [1.056, 7.411, 24.074], [1.281, 10.204, 18.646], [9.806, 6.258, 24.502], [9.809, 10.072, 22.975], [9.809, 1.007, 24.502], [1.056, 5.938, 22.686], [4.62, 8.495, 20.352], [4.12, 4.191, 15.968], [6.733, 4.616, 12.64], [9.992, 6.632, 17.596], [2.809, 3.452, 24.452], [1.058, 2.157, 24.079], [1.082, 8.682, 20.127], [8.351, 8.818, 11.701], [3.422, 1.972, 14.859], [1.754, 1.996, 12.626], [10.444, 2.956, 14.67], [6.96, 9.12, 15.992], [4.536, 1.927, 19.588], [3.546, 7.705, 14.162], [1.701, 1.326, 16.611], [2.924, 9.639, 20.859], [4.91, 9.347, 18.541], [5.38, 1.233, 17.164], [7.375, 4.062, 18.443], [1.416, 9.3, 16.576], [7.762, 2.558, 13.572], [6.487, 4.785, 16.851], [3.477, 2.38, 17.512], [5.113, 6.624, 17.235], [6.44, 7.533, 19.793], [7.793, 6.78, 11.356], [7.586, 9.67, 18.62], [9.846, 2.951, 17.208], [5.659, 0.359, 14.99]]}, "structure_after_r2SCAN": {"cell_angstrom": [10.5, 10.5, 30.0], "elements": "O Si Si O O Si Si O O Si O O Si O O O O O Si O O O O O O O O O Si O O Si O O O Si Si O O O Si O O O Si O O Si O O Si Si Si O Si O O O O Si O O Si Si Si O Si Si O O O O Hf Hf O Hf Hf O O O Hf Hf O O O O O O O O O O Hf O O O Hf Hf Hf O O O O O O Hf O Hf O O O O O O O O O Hf Hf Hf O O O Hf O O O Hf O O Hf Hf Hf O O Hf O O Hf O O Hf O Hf Ce Ce O O O O O Lu O O O O O Ce Lu Ce Ce O O O O O Ce", "tags": "10001011111010010011000010101010111011110000100001011100011010100010011012111211221212221212222112122111222112121122222121111112121121222211112211111111111111111111111", "positions_angstrom": [[9.159, 1.588, 12.184], [2.773, 7.508, 6.379], [5.548, 6.995, 7.183], [3.584, 1.217, 8.124], [3.042, 2.601, 10.189], [3.217, 6.475, 8.89], [0.066, 5.146, 10.9], [4.149, 4.194, 13.229], [4.472, 0.23, 10.528], [5.94, 0.39, 11.302], [8.563, 2.227, 9.664], [2.497, 7.604, 7.979], [1.751, 2.714, 11.132], [8.548, 8.969, 6.221], [0.393, 4.509, 6.958], [2.21, 8.121, 12.582], [6.854, 7.806, 7.695], [10.115, 5.268, 9.321], [4.1, 1.542, 9.643], [6.233, 9.512, 12.147], [9.142, 8.653, 8.792], [6.147, 5.694, 6.422], [2.276, 0.732, 5.992], [8.913, 0.657, 7.759], [1.366, 4.287, 11.304], [10.33, 0.14, 5.614], [0.528, 2.186, 10.213], [8.212, 4.478, 7.665], [10.093, 3.548, 15.771], [4.796, 1.503, 5.842], [9.27, 4.593, 11.746], [2.027, 4.667, 6.912], [2.855, 6.763, 10.419], [10.58, 5.065, 15.989], [5.518, 2.32, 10.027], [0.05, 9.358, 9.212], [5.773, 3.907, 9.856], [6.124, 1.502, 12.47], [7.136, 0.181, 10.076], [5.891, 3.233, 14.944], [6.69, 4.342, 7.122], [7.545, 0.778, 5.498], [4.416, 7.71, 6.227], [2.776, 3.269, 6.502], [9.654, 1.532, 10.695], [5.593, 3.934, 8.265], [2.401, 5.958, 5.944], [9.656, 5.201, 7.774], [9.346, 6.672, 7.163], [7.991, 6.515, 16.785], [8.824, 0.057, 6.226], [5.176, 5.116, 12.395], [1.675, 7.566, 11.219], [1.089, 8.648, 10.162], [1.202, 10.078, 6.319], [2.55, 5.073, 8.4], [4.798, 6.534, 8.544], [0.352, 6.636, 11.426], [4.843, 4.797, 10.82], [6.364, 1.635, 6.255], [7.268, 4.412, 10.109], [6.475, 1.238, 7.837], [7.805, 5.199, 11.404], [3.366, 1.736, 6.609], [7.773, 1.135, 8.821], [0.888, 9.844, 7.91], [4.306, 3.459, 14.662], [8.456, 7.984, 7.487], [6.737, 3.186, 6.01], [5.135, 6.616, 12.834], [9.855, 10.437, 10.255], [1.851, 8.677, 5.726], [6.353, 0.29, 18.716], [4.942, 1.786, 23.714], [8.902, 8.807, 13.324], [8.592, 3.243, 19.942], [3.225, 5.84, 17.355], [3.191, 0.638, 24.139], [0.566, 10.156, 14.486], [2.939, 7.153, 15.698], [3.189, 9.703, 22.611], [6.694, 9.702, 22.61], [8.512, 3.623, 15.32], [4.942, 3.039, 22.133], [3.24, 4.136, 20.552], [6.694, 8.329, 24.08], [10.192, 8.328, 24.091], [8.453, 8.291, 22.128], [6.564, 9.613, 20.474], [3.19, 5.89, 24.14], [3.965, 9.665, 14.709], [4.942, 0.314, 22.324], [10.189, 4.448, 22.616], [8.441, 5.567, 22.32], [6.693, 0.637, 24.138], [2.21, 1.951, 18.824], [8.361, 8.386, 19.926], [4.941, 7.036, 23.711], [6.559, 7.893, 17.261], [1.434, 8.29, 22.128], [8.444, 3.041, 22.131], [10.12, 9.396, 20.444], [1.44, 7.159, 17.661], [6.742, 4.169, 20.52], [1.441, 0.318, 22.322], [3.188, 4.45, 22.618], [4.94, 5.564, 22.325], [1.397, 3.538, 19.85], [4.822, 4.012, 18.143], [6.693, 3.078, 24.086], [1.913, 4.618, 18.262], [8.444, 0.317, 22.319], [9.729, 7.119, 19.135], [10.205, 4.476, 20.495], [1.44, 3.039, 22.135], [3.187, 8.33, 24.079], [6.691, 5.889, 24.138], [8.444, 1.784, 23.713], [6.691, 4.451, 22.615], [5.013, 3.358, 20.038], [4.943, 8.289, 22.128], [3.655, 6.82, 19.118], [10.101, 8.026, 15.937], [8.99, 9.7, 15.239], [9.81, 0.013, 16.809], [7.632, 1.65, 19.232], [7.861, 0.809, 14.624], [8.443, 7.036, 23.711], [10.31, 2.068, 19.696], [10.187, 3.076, 24.089], [1.618, 1.336, 14.336], [0.427, 1.052, 18.056], [1.438, 7.038, 23.712], [1.477, 9.701, 18.261], [10.188, 5.885, 24.14], [10.192, 9.698, 22.613], [10.191, 0.633, 24.14], [1.439, 5.565, 22.324], [4.894, 8.107, 19.97], [3.532, 4.176, 15.882], [6.795, 4.629, 12.595], [9.994, 6.492, 17.19], [3.191, 3.079, 24.09], [1.441, 1.784, 23.717], [1.387, 8.17, 19.789], [8.228, 8.818, 11.563], [3.685, 1.944, 14.658], [1.943, 1.808, 12.42], [10.87, 2.796, 14.538], [6.977, 9.027, 15.591], [4.81, 1.527, 19.326], [3.767, 7.762, 13.868], [1.987, 0.921, 16.381], [3.212, 9.206, 20.478], [5.116, 9.071, 18.194], [5.561, 0.972, 16.849], [8.244, 4.236, 18.226], [1.624, 8.956, 16.224], [7.82, 2.619, 13.508], [6.843, 4.594, 16.808], [3.66, 2.12, 17.312], [5.337, 6.31, 16.783], [6.699, 7.208, 19.353], [7.8, 6.762, 11.153], [7.834, 9.318, 18.209], [10.399, 2.692, 17.088], [5.716, 0.284, 14.743]]}, "run_times": ["melt and quench of 2 cells with the learned potential PET-MAD, 64 runs (167 atoms): 2,022 to 11,481 s each on 4 vCPUs (AMD EPYC, Intel Xeon).", "r²SCAN relaxation, 128 runs (167 atoms): 419 to 11,751 s each on 16 vCPUs (AMD EPYC, Intel Xeon).", "HSE06 single point, 4 runs (167 atoms): 603 to 1,278 s each on 16 vCPUs (AMD EPYC, Intel Xeon)."]}